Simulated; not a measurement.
{"subject": "Diffusion of one Ru adatom on one layer of pseudomorphic Rh on Ru(0001)", "series": ["Adatoms on one layer of pseudomorphic Rh on Ru(0001), in which the adatom changes", "Ru adatoms on Ru(0001), with a pseudomorphic cap beneath them, in which the cap changes"], "substrate": "The cell has Rh₁₆Ru₄₈ and one adatom, in 10.79 × 10.79 Å at 60°, and is 21.9 Å high. It was cut from the hcp crystal (a = 2.697 Å in r²SCAN+rVV10, and r²SCAN+rVV10's c/a of 1.577), with close-packed rows along x, and its lowest 32 atoms are held. The added element's arrangement is a chosen model, begun on the sites that continue the metal's own stacking, and wasn't compared with others, such as mixed, clustered or misfitted ones. The clean slab was relaxed in each semilocal method, also from one random shake, which found nothing lower by over 0.02 eV. No other reconstruction was tried, whatever the real face does.", "method": {"r²SCAN+rVV10": "Plane-wave PAW in the DFT code, with a cutoff of 450 eV (the middle of a smooth one), 3 × 3 k-points centred on Γ, Gaussian smearing of 0.15 eV extrapolated to zero, and a dipole correction. Spin is collinear, with a free moment. Each site and saddle is converged to 0.03 eV/Å on DFT's own forces, and each saddle's DFT curvature along its path is negative or nearly zero, unless a doubt says otherwise. Forces had an SCF tolerance of 1e-6 eV an atom, which is looser than the default. Each energy had the default, and the program's search for lower electronic states.", "PBEsol": "Converged in the same way at its own lattice constant (-0.2%), with a cutoff of 420 eV. Its points began at r²SCAN+rVV10's, and it had no search of its own for other sites or paths.", "RPBE": "Converged in the same way at its own lattice constant (+1.4%), with a cutoff of 420 eV. Its points began at r²SCAN+rVV10's, and it had no search of its own for other sites or paths.", "search": "The learned potential PET-MAD-S v1.6.0 and then PET-OMat-S v1.0.0, corrected to this case's 12 r²SCAN+rVV10 points, proposed the structures. From 6 unlike places it found 2 sites and traced 2 paths between sites, and 4 exchanges with one surface atom, of which DFT followed the lowest if it came within about 0.6 eV of the hops. Every energy here is DFT's, but which sites a saddle joins, and the stability of each point in other directions, rest on that corrected potential. An exchange that DFT didn't follow can still end far below the adatom's lowest site.", "left_out": "The energies have no zero-point or thermal part, and no spin–orbit coupling. The cell is neutral, and the surface has no defects but those named."}, "known_errors": ["No measurement on a strained, capped, alloyed or partly covered metal was compared. Against 87 measured barriers on flat faces, mostly of metals, r²SCAN+rVV10's median error is 26% (0.08 eV), more often too high than too low, which misses our mark of 20%. Between cases that share an adatom or a substrate and differ by over 0.1 eV, it has the right order in 169 of 186 pairs, with a mean error of 47% of the mean difference. The measurements have errors too, and those of different laboratories sometimes differ severalfold. On the 67 that all three have, the median errors are 25% in r²SCAN+rVV10, 26% in PBEsol and 19% in RPBE.", "Against 26 measured adsorption energies of metal atoms, nearly all on metals, r²SCAN+rVV10's median error is 26% (0.53 eV; always guessing the measured median gives 15%), and it binds too strongly in 21. That misses our mark of 10%.", "A harder search from other starts, begun on another potential, was made for 24 random cases of this sort. It changed none of 31 barriers by over 0.03 eV, and 2 more had a value in only one of the searches. Rearranged structures are only met by chance, and it met one over 0.1 eV below the usual search's lowest in 1 of those cases. In one its lowest site was 1.6 eV (20%) higher.", "In 15 random cases on flat metals, two more layers with a finer k-mesh and more vacuum changed barriers by a mean of 0.01 eV (2% of their mean size) and at most 0.03 eV, and adsorption energies by a mean of 0.04 eV (1% or less of their mean size) and at most 0.14 eV. In 1 case the larger cell gave no barrier. In one more the two cells' lowest sites were unlike structures, 2.8 eV apart.", "In 11 random cases on flat metals, a wider cell changed barriers by a mean of 0.01 eV (3% of their mean size) and at most 0.07 eV, and adsorption energies by a mean of 0.04 eV (1% of their mean size) and at most 0.11 eV. In one more the two cells' lowest sites were unlike structures, 1.1 eV apart."], "meanings": "An adsorption energy is from the clean slab and the free atom, and is negative where the atom binds. A barrier for hopping is the highest saddle on the lowest route that was found from the adatom's lowest site to a copy of it, less that site's energy. A structure counts as rearranged, and not as a site, if an atom of the slab has left its place, or if the adatom lies over 2 Å below where it would touch the slab from above (by covalent radii).", "energies_eV": {"barrier for hopping, in the easiest direction": {"r²SCAN+rVV10": 0.198, "PBEsol": 0.265, "RPBE": 0.208}, "adsorption energy": {"r²SCAN+rVV10": -4.559, "PBEsol": -5.29, "RPBE": -3.904}}, "agreement_between_methods": ["The barrier for hopping spans 0.067 eV among these 3 methods, or 30% of their mean size.", "The adsorption energy spans 1.386 eV among these 3 methods, or 30% of their mean size.", "They agree on the sign of each energy that more than one of them gives."], "rates_per_second": {"about": "At 25, 100, 250 and 400 °C, for crossing one copy of that saddle from the site that its barrier counts from, by transition-state theory with no tunnelling or recrossing. Every method takes r²SCAN+rVV10's prefactors, which treat the adatom alone, on a held slab, as a quantum harmonic oscillator. The prefactors haven't been checked against measurements, and an error of 0.1 eV in a barrier changes a rate 49-fold at 25 °C and 5.6-fold at 400 °C.", "hopping, in the easiest direction": {"prefactor": "2.0e12, 2.0e12, 2.0e12, 2.0e12 (from vibrations of 2.6, 2.6 and 5.5 THz at the site, and 3.2 and 5.6 THz across the saddle)", "r²SCAN+rVV10": "9.2e8, 4.3e9, 2.5e10, 6.7e10", "PBEsol": "6.8e7, 5.4e8, 5.7e9, 2.1e10", "RPBE": "6.2e8, 3.2e9, 2.0e10, 5.6e10", "fastest_over_slowest": "14, 8, 4.4, 3.2"}}, "routes_in_r²SCAN+rVV10": {"barrier for hopping, in the easiest direction": "Routes of this height span the whole plane. On the corrected potential one of them has 2 moves, of 1.6 and 1.6 Å, and advances by (2.7, 0.0) Å."}, "sites_and_saddles_in_r²SCAN+rVV10": {"lowest site": {"place": "an hcp hollow (above an atom of the second layer)", "nearest_neighbours_A": "3 Rh at 2.46", "height_over_the_clean_slab's_outermost_atom_A": 1.88, "most_displaced_atom_of_the_slab": "Rh, by 0.05 Å", "adatom's_Bader_charge_e": 0.24, "adatom's_Hirshfeld_moment_muB": 2.5, "cell's_moment_muB": 2.23, "change_in_the_work_function_eV": -0.5, "atoms_around_the_adatom_A": "Ru 0.00 0.00 0.00; Rh 1.39 -0.80 -1.87; Rh 0.00 1.60 -1.87; Rh -1.39 -0.80 -1.87; Rh 2.70 1.56 -1.87; Rh 0.00 -3.12 -1.87; Rh -2.70 1.56 -1.87; Ru 0.00 0.00 -4.02"}, "saddle of the hop": {"energy_over_the_lowest_site_eV": 0.198, "place": "a bridge", "nearest_neighbours_A": "2 Rh at 2.41, 1 Rh at 2.85", "height_over_the_clean_slab's_outermost_atom_A": 1.93, "most_displaced_atom_of_the_slab": "Rh, by 0.07 Å", "adatom's_Bader_charge_e": 0.24, "adatom's_Hirshfeld_moment_muB": 2.6, "cell's_moment_muB": 2.23, "change_in_the_work_function_eV": -0.53, "adatom's_rough_share_of_the_motion_along_the_path": 0.98, "atoms_around_the_adatom_A": "Ru 0.00 0.00 0.00; Rh -1.41 0.13 -1.95; Rh 1.41 0.13 -1.95; Rh 0.00 -2.14 -1.88; Rh 0.00 2.44 -1.89; Rh -2.71 -2.20 -1.92; Rh 2.71 -2.20 -1.92; Rh -2.71 2.49 -1.93; Rh 2.71 2.49 -1.93; Ru 0.00 0.94 -4.07"}, "other site 1": {"energy_over_the_lowest_site_eV": 0.123, "place": "an fcc hollow (above no atom of the second layer)", "nearest_neighbours_A": "3 Rh at 2.48", "height_over_the_clean_slab's_outermost_atom_A": 1.94, "most_displaced_atom_of_the_slab": "Rh, by 0.03 Å", "adatom's_Bader_charge_e": 0.26, "adatom's_Hirshfeld_moment_muB": 2.62, "cell's_moment_muB": 2.25, "change_in_the_work_function_eV": -0.53, "atoms_around_the_adatom_A": "Ru 0.00 0.00 0.00; Rh -1.37 0.79 -1.91; Rh 1.37 0.79 -1.91; Rh 0.00 -1.58 -1.91; Rh -2.70 -1.56 -1.92; Rh 0.00 3.12 -1.92; Rh 2.70 -1.56 -1.92"}}, "clean_surface": {"work_function_eV": {"r²SCAN+rVV10": 5.1, "PBEsol": 5.18, "RPBE": 4.85}, "top_layer's_d_band_centre_from_the_Fermi_level_eV": {"r²SCAN+rVV10": {"Rh": -1.98}}}, "free_atom": {"moment_muB": {"r²SCAN+rVV10": 4.0, "PBEsol": 4.0, "RPBE": 4.0}}, "run_times": ["r²SCAN+rVV10 relaxation of a bulk metal in the DFT code (2 atoms): 12 s on 8 vCPUs (AMD EPYC).", "r²SCAN+rVV10 relaxation of a clean slab (64 atoms): 350 s on 16 vCPUs (AMD EPYC).", "search for sites and paths on the learned potential PET-MAD-S v1.6.0 (65 atoms): 102 s on 8 vCPUs (Intel Xeon).", "r²SCAN+rVV10 single points that steer the search in the DFT code, 2 runs (65 atoms): 152 to 267 s each on 16 vCPUs (AMD EPYC).", "search for sites and paths on the learned potential PET-OMat-S v1.0.0, corrected to the DFT points so far, 3 runs (65 atoms): 45 to 111 s each on 8 vCPUs (AMD EPYC, Intel Xeon).", "r²SCAN+rVV10 points that settle a minimum, and its search for lower states, in the DFT code, 2 runs (65 atoms): 298 to 354 s each on 16 vCPUs (AMD EPYC).", "r²SCAN+rVV10 points that settle a saddle, and its search for lower states, in the DFT code (65 atoms): 395 s on 16 vCPUs (AMD EPYC).", "r²SCAN+rVV10 single point of a clean slab, with the search for lower states, in the DFT code (64 atoms): 343 s on 16 vCPUs (AMD EPYC).", "r²SCAN+rVV10 states of a free atom in the DFT code (1 atoms): 40 s on 8 vCPUs (AMD EPYC).", "r²SCAN+rVV10 single points for the adatom's vibrations in the DFT code, 2 runs (65 atoms): 322 to 449 s each on 16 vCPUs (AMD EPYC).", "PBEsol relaxation of a bulk metal in the DFT code (2 atoms): 8 s on 8 vCPUs (AMD EPYC).", "PBEsol relaxation of a clean slab, 2 runs (64 atoms): 11 to 183 s each on 16 vCPUs (AMD EPYC).", "PBEsol single point of a clean slab, with the search for lower states, in the DFT code (64 atoms): 203 s on 16 vCPUs (AMD EPYC).", "PBEsol states of a free atom in the DFT code (1 atoms): 14 s on 8 vCPUs (AMD EPYC).", "PBEsol points that settle a minimum, and its search for lower states, in the DFT code, 2 runs (65 atoms): 189 to 245 s each on 16 vCPUs (AMD EPYC).", "PBEsol points that settle a saddle, and its search for lower states, in the DFT code (65 atoms): 228 s on 16 vCPUs (AMD EPYC).", "RPBE relaxation of a bulk metal in the DFT code (2 atoms): 8 s on 8 vCPUs (AMD EPYC).", "RPBE relaxation of a clean slab, 2 runs (64 atoms): 17 to 183 s each on 16 vCPUs (AMD EPYC).", "RPBE single point of a clean slab, with the search for lower states, in the DFT code (64 atoms): 189 s on 16 vCPUs (AMD EPYC).", "RPBE states of a free atom in the DFT code (1 atoms): 16 s on 8 vCPUs (AMD EPYC).", "RPBE points that settle a minimum, and its search for lower states, in the DFT code, 2 runs (65 atoms): 172 to 243 s each on 16 vCPUs (AMD EPYC).", "RPBE points that settle a saddle, and its search for lower states, in the DFT code (65 atoms): 187 s on 16 vCPUs (AMD EPYC)."]}